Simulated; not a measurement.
{"formula": "K2CdZr(C2O4)4·8H2O", "space_group": "I-4", "property": "refractive index and optical absorption", "method": {"name": "r²SCAN+rVV10 by independent particles, moved to HSE06's gap, without excitons, local fields, phonons or spin–orbit coupling", "program": "dft", "known_error": "In our tests on 54 crystals with direct gaps over 1.2 eV, it missed the refractive index measured below the gap by 3% on average, while Abbe numbers were about a quarter too high, and absorption near the edge was often only half the measured."}, "notes": ["Coordinates of k are in the reciprocal axes of the conventional cell.", "The remaining notes are on the crystal's structure and ground state.", "The gap in r²SCAN+rVV10 is typically 20 to 30% too narrow, by our tests."], "caution": "Some of these results are doubtful; see the notes after them.", "values": {"refractive_index_at_long_wavelengths": 1.58, "electronic_permittivity": 2.51, "refractive_index_at_589_nm": 1.6, "refractive_index_at_589_nm_by_polarisation": {"across c": 1.61, "along c": 1.59}, "birefringence_at_long_wavelengths": 0.011, "birefringence_at_589_nm": 0.015, "abbe_number": 48, "onset_of_direct_absorption_at_1_per_μm_eV": 5.28, "onset_above_band_gap_eV": 0.54, "onset_of_direct_absorption_at_10_per_μm_eV": 6.16, "direct_absorption_at_589_nm_per_μm": 0, "efficiency_of_an_ideal_solar_cell_0.5_μm_thick_by_direct_absorption_percent": 0.0}, "structure": {"cell": {"a": 11.188, "c": 8.689}, "sites": [["K", "2a", 0, 0, 0], ["K", "2c", 0, 0.5, 0.25], ["Cd", "2b", 0, 0, 0.5], ["Zr", "2d", 0, 0.5, 0.75], ["H", "8g", 0.0894, 0.2428, 0.261], ["H", "8g", 0.0921, 0.7401, 0.9906], ["H", "8g", 0.1698, 0.7487, 0.1388], ["H", "8g", 0.1679, 0.2511, 0.1126], ["C", "8g", -0.0002, 0.2759, 0.5464], ["C", "8g", 0.0077, 0.771, 0.7117], ["O", "8g", 0, 0.2039, 0.4379], ["O", "8g", 0.0057, 0.3886, 0.5366], ["O", "8g", 0.005, 0.6883, 0.8142], ["O", "8g", 0.0164, 0.8787, 0.7349], ["O", "8g", 0.1456, 0.2939, 0.2067], ["O", "8g", 0.1491, 0.7911, 0.0436]], "relaxed_in": "r²SCAN+rVV10", "starting_structure": "a calculated one from the Materials Project"}, "ground_state": {"method": "r²SCAN+rVV10", "program": "dft", "energy_above_hull_meV_per_atom": 36, "magnetic_order": "none"}, "notes_on_the_results": {"notes": ["Every transition is moved up by 1.30 eV, which makes the least direct gap 4.73 eV, as in HSE06. That is also its band gap.", "The transition across r²SCAN+rVV10's least direct gap, at the zone-boundary point k = (0.5, 0.5, 0), is forbidden or nearly so: its Kane energy 2|p|²/m is under 0.01 eV. The first transition at that point whose mean Kane energy is 1 eV or more lies 1.95 eV higher.", "Direct absorption that is under 1 per μm, but can still matter in a thick piece, begins at the least direct gap of 4.73 eV.", "Some polarisation reaches 1 per μm at 5.05 eV, but from 5.09 to 5.26 eV none does, and only at 5.29 eV do they all. By axis, it is first reached at 5.27 eV across c and 5.05 eV along c. In between, the strongest absorption falls back to 0.13 per μm, at 5.20 eV.", "Up to 12 eV, the mean ε₂, smoothed by 0.1 eV, has peaks of 2.8 at 6.6 eV, 1.5 at 8.2 eV, 2.7 at 9.5 eV and 2.3 at 10.8 eV.", "A weaker band lies below the main absorption, and the onset at 1 per μm may be either's.", "The onsets share the error of HSE06's gap. In our tests on crystals other than halides to which it gave 4 to 6 eV, HSE06 missed 14 measured band gaps by 0.4 eV on average, nearly always too narrow, and 28 edges of absorption by as much, either way."]}, "run_times": {"this_property": ["HSE06 single point with band energies (52 atoms, 3×3×3 k-mesh, bands at 4 k-points): 53 s on 16 vCPUs (AMD EPYC).", "r²SCAN+rVV10 single point with independent-particle optics (52 atoms, 32 k-points, 16-point k-mesh for the optics, 255 bands, k·p interpolation between the k-points): 35 s on 16 vCPUs (AMD EPYC).", "r²SCAN+rVV10 single point with independent-particle optics (52 atoms, 32 k-points, 1 k-point for the optics, 79 empty bands): 48 s on 16 vCPUs (AMD EPYC).", "Together these used 36 vCPU-minutes."]}}